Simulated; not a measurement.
{"formula": "Cs2TeI4Cl2", "space_group": "I4/mmm", "property": "effective masses", "method": {"name": "r²SCAN+rVV10 without spin–orbit coupling or phonons, as the bare bands' conductivity masses, averaged over each edge's carriers at 300 K", "program": "The DFT code and BoltzTraP2 26.3.1", "known_error": "In our tests against HSE06 with spin–orbit coupling, r²SCAN's mean masses were 8% off for the electrons of 12 semiconductors and 13% off for the holes of nine, which were mostly too light."}, "notes": ["A carrier's mass is the harmonic mean over directions.", "The distance to the next band is the least at one k-point, among the states within 0.1 eV of the edge.", "Spin–orbit coupling on its heavy atoms can change the masses markedly.", "Values are capped at 50 mₑ. A heavier mass is only rough, and the interpolation's noise can make it far too light.", "Coordinates of k are in the reciprocal axes of the conventional cell.", "The remaining notes are on the crystal's structure and ground state.", "The gap of a halide in r²SCAN+rVV10 is typically 25 to 35% too narrow, by our tests.", "With spin–orbit coupling a gap in r²SCAN+rVV10 is usually too narrow, so it needn't be nearer the real one than the gap without."], "structure": {"cell": {"a": 8.15, "c": 10.943}, "sites": [["Cs", "4d", 0, 0.5, 0.25], ["Te", "2a", 0, 0, 0], ["I", "8h", 0.2556, 0.2556, 0], ["Cl", "4e", 0, 0, 0.2336]], "relaxed_in": "r²SCAN+rVV10", "starting_structure": "a calculated one from the Open Quantum Materials Database"}, "values": {"electron_mass_mₑ": 0.39, "electron_masses_by_direction_mₑ": {"in the ab plane": 0.3, "along c": 0.98}, "electron_density_of_states_mass_mₑ": 1.1, "effective_density_of_conduction_states_at_300_K_per_cm3": 2.8e+19, "conduction_bottom_at": "zone-boundary point k = (0.5, 0, 0.5)", "distance_to_the_next_conduction_band_eV": 1.09, "hole_mass_mₑ": 1.0, "hole_masses_by_direction_mₑ": {"in the ab plane": 0.69, "along c": "over 50"}, "hole_density_of_states_mass_mₑ": 2.7, "effective_density_of_valence_states_at_300_K_per_cm3": 1.1e+20, "valence_top_at": "zone-boundary point k = (0.5, 0.5, 0.5)", "distance_to_the_next_valence_band_eV": 0.6}, "ground_state": {"method": "r²SCAN+rVV10", "program": "dft", "energy_above_hull_meV_per_atom": 21, "magnetic_order": "none"}, "notes_on_the_results": {"notes": ["Holes, whose edge lies at the zone-boundary point k = (0.5, 0.5, 0.5): 0.69 mₑ in the ab plane and 62 along c, with a harmonic mean of 1.03. Their density-of-states mass, with all bands and valleys, is 2.73 mₑ. At the edge's own wavevector, the next band lies 0.94 eV lower. Among the states within 0.1 eV of the edge, that vertical distance falls to about 0.60 eV.", "The remaining notes are on the crystal's structure and ground state.", "The crystal's relaxation began in space group I4/m with 9 atoms in the primitive cell, and ended within 0.03 Å of the higher symmetry of space group I4/mmm."]}, "run_times": {"this_property": ["r²SCAN+rVV10 single point with band energies (9 atoms, 3×3×3 k-mesh, bands at 26 k-points): 15 s on 4 vCPUs (Intel Xeon).", "r²SCAN+rVV10 single point with band energies, 5 runs (9 atoms, 3×3×3 k-mesh): from 8 s (bands at 182 k-points) to 28 s (bands at 320 k-points) on 16 vCPUs, summing to 87 s.", "BoltzTraP2, band interpolation and Boltzmann transport (9 atoms, 3 bands, 698 irreducible k-points): 13 s on 4 vCPUs (AMD EPYC).", "Together these used 25 vCPU-minutes."]}}